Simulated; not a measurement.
{"material": "amorphous SiO₂/largely crystalline HfO₂ with an oxide layer of 50% B and 50% Ba, at 10.9×10¹⁴ cations/cm²", "family": "thinner and thicker dipole layers between amorphous silica and largely crystalline hafnia", "design": {"dopant": "B", "codopant": "Ba", "share": 50, "cations": 12}, "added_cations_1e14_per_cm2": {"B": 5.44, "Ba": 5.44}, "method": "Learned potentials made this structure. NEP89 quenched the two films, and PET-MAD relaxed them, and then, with every mass set to 25 u, melted the middle of the stack at 5000 K, held it at 3200 K for 4.5 ps, cooled it to 1400 K in 9 ps and then to 100 K, and relaxed it. r²SCAN at 500 eV (PAW, Γ point, dipole correction) then relaxed it for up to 12 steps, towards 0.12 eV/Å. Atoms tagged 0 stayed where the potentials put them, and those tagged 2 moved as one body. The undoped stacks' and crystalline oxides' values were calculated beforehand in the DFT code, with the same PAW files. A threshold shift is the vacuum step of a blank, which is the same stack with a layer of HfO₂, less this stack's. The blank's layer has as many cations as this one. What HSE06 adds to the blank is taken from a blank with eight. No cell was tested for whether bonds still join the silica to the hafnia.", "check_against_measurements": "At this dose the method failed its check. With La, Al and Y, mean shifts from the blank were 0.37 V off, where predicting no shift gives 0.29, though the three came out in the measured order. From the stack with no layer, which wasn't the check's zero, they were 0.20 V off. The measured values were interpolated or scaled from other doses, and the other elements and quantities are unchecked at this one. No measured shift was compared for B. No measured shift was compared for Ba.", "limits": "There is no silicon channel, gate metal or fixed charge, and the layer was put at the interface by hand. The potentials have no explicit long-range electrostatics. PET-MAD's energies favour large dipoles more than r²SCAN's do, so it probably exaggerates differences between layers. The slab's free faces can set its gap. The melt's height is fixed by an assumed volume for each oxide, which the added thickness mostly repeats.", "note": "This is one small glass. Its step scatters from glass to glass by 0.6 to 1.2 V, depending on the layer, so only the mean of many is a prediction. A state's shares are as the DFT code divides it among the atoms, and another division would give other shares.", "zero_of_the_shifts": "The blank only adds HfO₂ to HfO₂, which should shift nothing, yet its vacuum step lies 0.41 ± 0.05 V from that of the stack with no layer, for an unknown cause. So the zero of these shifts is unsure by about that much, and those from the blank were mostly more negative than the measured ones.", "threshold_shift_of_all_cells_V": {"mean": -1.171, "standard_error": 0.091, "cells": 126, "mean_from_the_stack_with_no_layer": -0.758}, "r2SCAN": {"vacuum_step_hafnia_less_silica_eV": -0.908, "slab_gap_eV": 3.024, "highest_filled_state_shares": {"Si": 0.01, "O": 0.94, "Hf": 0.0, "Ba": 0.02, "B": 0.02}, "lowest_empty_state_shares": {"Si": 0.0, "O": 0.41, "Hf": 0.59, "Ba": 0.0, "B": 0.0}, "threshold_shift_V": 0.266, "largest_force_left_eV_per_angstrom": 0.066, "dopants": {"B": {"effective_coordination_number": 2.93, "oxygen_bond_angstrom": 1.371, "share_of_its_oxygens_on_Si": 0.35, "share_of_its_oxygens_on_Hf": 0.35}, "Ba": {"effective_coordination_number": 5.4, "oxygen_bond_angstrom": 2.705, "share_of_its_oxygens_on_Si": 0.48, "share_of_its_oxygens_on_Hf": 0.34}}, "Si_O_Si_bridges": 43, "oxygens_on_one_Si": 10, "O_O_bonds": 0}, "structure_from_the_learned_potentials": {"cell_angstrom": [10.5, 10.5, 31.0], "elements": "Si Si O O Si O Si O Si Si O O O O O O Si O O Si O O Si O O O O O Si O O O O Si O O Si Si O O Si O Si Si O O Si Si O O O O O O Si O O O O O O O Si O O Si O Si Si O O Si O O O O O O Hf O Hf O O O Hf O O O O O O O Hf O O Hf O O O Hf O Hf Hf Hf Hf O Hf O Hf Hf O Hf O O O O O Hf O O Hf Hf O O Hf Hf O O O O O O O O O Hf Hf O O O Hf O Hf Hf Ba O O O O B O O Ba O O Ba O B O Ba B Ba B O B O O B O Ba O", "tags": "010100001110000111011110010011111110011000011100010101100011100111101110222111122111211111221222111121221221211221212112212121111211122211211112111111111111111111111111111", "positions_angstrom": [[4.026, 0.804, 6.263], [5.277, 5.266, 13.073], [7.85, 9.579, 5.417], [6.558, 7.373, 10.138], [6.425, 9.243, 6.175], [7.815, 1.216, 8.631], [9.622, 6.257, 6.092], [5.628, 2.714, 8.91], [7.075, 10.176, 11.304], [2.654, 2.464, 11.08], [3.531, 3.567, 10.277], [0.784, 2.546, 5.572], [5.471, 4.987, 5.623], [0.204, 5.222, 5.392], [9.85, 6.064, 7.711], [6.01, 0.581, 10.446], [6.705, 1.823, 9.68], [3.598, 10.475, 13.866], [6.724, 6.075, 7.684], [6.767, 6.013, 9.304], [10.4, 4.344, 9.796], [2.023, 1.611, 9.783], [9.381, 5.014, 10.877], [9.876, 7.841, 5.745], [8.093, 5.905, 5.583], [2.77, 7.665, 10.906], [2.8, 4.302, 5.511], [1.184, 4.244, 7.585], [6.842, 7.581, 11.732], [7.525, 2.582, 10.858], [1.284, 6.643, 9.123], [0.221, 8.491, 10.85], [1.97, 8.445, 14.844], [4.641, 3.959, 9.21], [5.542, 5.119, 9.821], [3.598, 0.368, 7.796], [8.024, 10.09, 8.54], [1.542, 8.093, 9.937], [6.149, 9.021, 11.981], [4.524, 2.376, 6.107], [1.084, 0.961, 5.875], [5.212, 10.276, 5.791], [9.383, 9.387, 5.987], [9.995, 7.658, 12.073], [6.032, 3.938, 12.472], [7.902, 0.346, 12.459], [1.238, 4.073, 5.973], [2.177, 0.593, 8.585], [4.113, 4.438, 7.764], [1.838, 6.57, 13.232], [6.049, 7.687, 5.776], [1.893, 9.506, 9.181], [2.629, 0.649, 5.394], [8.143, 9.673, 10.095], [7.495, 3.301, 12.333], [6.734, 9.429, 7.777], [9.28, 9.691, 7.592], [1.032, 0.646, 7.463], [8.14, 5.428, 9.924], [1.437, 3.032, 11.913], [3.979, 8.003, 13.208], [10.432, 10.447, 5.294], [4.257, 4.004, 6.206], [7.76, 2.573, 13.771], [6.373, 6.449, 12.757], [3.479, 8.921, 14.472], [10.254, 6.131, 11.606], [0.467, 5.274, 8.605], [3.111, 6.987, 12.325], [8.399, 7.845, 12.02], [1.758, 0.017, 12.357], [6.55, 6.152, 6.09], [5.479, 9.838, 24.894], [7.945, 8.419, 23.552], [2.93, 9.962, 25.008], [1.349, 3.098, 21.25], [1.32, 6.49, 21.246], [0.207, 1.275, 22.983], [2.658, 3.102, 19.536], [10.452, 9.99, 25.051], [9.781, 1.416, 24.698], [3.934, 8.52, 19.025], [0.164, 8.316, 22.959], [8.002, 6.555, 17.424], [9.548, 4.753, 24.565], [9.033, 4.84, 19.308], [8.522, 0.166, 17.654], [9.331, 6.606, 21.028], [6.749, 1.316, 19.419], [0.194, 4.791, 22.922], [3.041, 6.62, 24.935], [7.969, 4.567, 23.381], [5.251, 1.436, 20.885], [0.544, 3.078, 24.844], [8.414, 6.445, 25.026], [6.701, 10.024, 23.325], [6.57, 8.368, 19.256], [1.242, 4.834, 19.242], [5.375, 5.046, 22.932], [2.554, 6.466, 19.519], [5.509, 1.363, 23.089], [5.218, 8.326, 20.79], [4.184, 8.302, 24.446], [1.874, 3.074, 23.319], [7.786, 9.991, 19.455], [2.697, 8.329, 23.032], [1.586, 10.025, 23.401], [1.348, 8.293, 19.438], [4.236, 1.116, 24.698], [0.096, 1.345, 20.907], [4.032, 6.675, 20.899], [9.606, 8.094, 24.603], [0.354, 6.505, 24.907], [6.491, 4.91, 19.23], [2.774, 4.867, 23.091], [9.288, 2.858, 20.772], [5.762, 1.806, 25.706], [5.206, 4.859, 20.859], [9.325, 10.278, 20.763], [8.632, 3.025, 25.407], [6.91, 6.394, 23.508], [10.416, 4.833, 20.812], [8.02, 0.935, 23.977], [6.474, 3.162, 21.146], [4.304, 5.003, 24.6], [7.886, 6.608, 19.392], [9.128, 8.352, 19.201], [5.416, 8.345, 22.835], [3.985, 3.104, 21.132], [3.46, 3.08, 24.769], [3.858, 1.404, 19.296], [4.587, 2.034, 16.025], [1.278, 1.327, 19.309], [5.532, 6.832, 24.882], [2.714, 1.211, 23.177], [1.667, 6.529, 23.337], [7.696, 3.234, 19.524], [6.643, 10.079, 21.293], [5.992, 4.358, 25.386], [4.123, 10.094, 21.028], [2.655, 10.231, 19.588], [6.626, 6.603, 21.282], [10.427, 8.33, 20.785], [6.821, 2.872, 24.467], [1.824, 4.162, 14.108], [2.523, 9.625, 17.562], [2.818, 7.147, 17.523], [10.474, 8.051, 13.545], [3.952, 5.596, 12.158], [2.923, 0.471, 12.735], [3.594, 1.54, 12.068], [4.629, 8.822, 15.588], [0.106, 8.644, 16.785], [4.857, 5.124, 14.588], [2.675, 3.036, 17.324], [9.869, 4.875, 16.808], [8.477, 2.582, 17.712], [8.773, 2.433, 14.74], [3.79, 4.803, 19.252], [5.462, 6.547, 16.563], [3.129, 8.44, 17.851], [10.244, 0.913, 11.446], [8.496, 1.397, 17.044], [8.443, 1.389, 15.649], [1.088, 7.351, 14.261], [9.88, 3.138, 14.831], [8.847, 4.168, 12.138], [3.658, 2.484, 16.712], [0.599, 6.492, 15.285], [6.1, 0.382, 14.556], [1.359, 10.091, 21.311]]}, "structure_after_r2SCAN": {"cell_angstrom": [10.5, 10.5, 31.0], "elements": "Si Si O O Si O Si O Si Si O O O O O O Si O O Si O O Si O O O O O Si O O O O Si O O Si Si O O Si O Si Si O O Si Si O O O O O O Si O O O O O O O Si O O Si O Si Si O O Si O O O O O O Hf O Hf O O O Hf O O O O O O O Hf O O Hf O O O Hf O Hf Hf Hf Hf O Hf O Hf Hf O Hf O O O O O Hf O O Hf Hf O O Hf Hf O O O O O O O O O Hf Hf O O O Hf O Hf Hf Ba O O O O B O O Ba O O Ba O B O Ba B Ba B O B O O B O Ba O", "tags": "010100001110000111011110010011111110011000011100010101100011100111101110222111122111211111221222111121221221211221212112212121111211122211211112111111111111111111111111111", "positions_angstrom": [[4.026, 0.804, 6.263], [5.248, 5.292, 13.037], [7.85, 9.579, 5.417], [6.505, 7.402, 10.146], [6.425, 9.243, 6.175], [7.815, 1.216, 8.631], [9.622, 6.257, 6.092], [5.628, 2.714, 8.91], [7.109, 10.2, 11.318], [2.649, 2.512, 11.054], [3.512, 3.616, 10.248], [0.784, 2.546, 5.572], [5.471, 4.987, 5.623], [0.204, 5.222, 5.392], [9.85, 6.064, 7.711], [6.039, 0.612, 10.479], [6.719, 1.84, 9.68], [3.706, 10.563, 13.825], [6.724, 6.075, 7.684], [6.766, 6.053, 9.301], [10.382, 4.359, 9.798], [2.036, 1.622, 9.775], [9.387, 5.087, 10.865], [9.876, 7.841, 5.745], [8.093, 5.905, 5.583], [2.797, 7.72, 10.858], [2.8, 4.302, 5.511], [1.184, 4.244, 7.585], [6.843, 7.595, 11.733], [7.55, 2.639, 10.826], [1.289, 6.646, 9.115], [0.229, 8.52, 10.818], [2.015, 8.602, 14.75], [4.655, 3.971, 9.204], [5.578, 5.112, 9.818], [3.598, 0.368, 7.796], [8.024, 10.09, 8.54], [1.544, 8.103, 9.907], [6.203, 9.049, 12.018], [4.524, 2.376, 6.107], [1.084, 0.961, 5.875], [5.212, 10.276, 5.791], [9.383, 9.387, 5.987], [10.018, 7.69, 12.044], [5.987, 3.962, 12.425], [7.95, 0.382, 12.458], [1.238, 4.073, 5.973], [2.177, 0.593, 8.585], [4.113, 4.438, 7.764], [1.86, 6.695, 13.189], [6.049, 7.687, 5.776], [1.887, 9.516, 9.159], [2.629, 0.649, 5.394], [8.147, 9.674, 10.097], [7.471, 3.374, 12.286], [6.734, 9.429, 7.777], [9.28, 9.691, 7.592], [1.032, 0.646, 7.463], [8.174, 5.54, 9.9], [1.431, 3.072, 11.89], [4.025, 8.072, 13.162], [10.432, 10.447, 5.294], [4.257, 4.004, 6.206], [7.769, 2.658, 13.717], [6.364, 6.466, 12.763], [3.549, 9.01, 14.417], [10.316, 6.162, 11.597], [0.467, 5.274, 8.605], [3.138, 7.069, 12.284], [8.415, 7.801, 11.994], [1.798, 0.106, 12.398], [6.55, 6.152, 6.09], [5.5, 10.162, 24.731], [7.966, 8.742, 23.389], [2.95, 10.285, 24.845], [1.382, 3.407, 21.084], [1.35, 6.808, 21.074], [0.227, 1.602, 22.821], [2.698, 3.414, 19.366], [10.473, 10.313, 24.888], [9.802, 1.739, 24.535], [3.996, 8.85, 18.856], [0.185, 8.626, 22.799], [7.983, 6.835, 17.283], [9.569, 5.076, 24.402], [9.052, 5.145, 19.164], [8.651, 0.45, 17.601], [9.368, 6.91, 20.885], [6.784, 1.614, 19.266], [0.217, 5.109, 22.757], [3.061, 6.943, 24.772], [7.99, 4.89, 23.218], [5.287, 1.745, 20.715], [0.565, 3.402, 24.681], [8.434, 6.768, 24.862], [6.721, 10.347, 23.162], [6.612, 8.676, 19.117], [1.272, 5.136, 19.069], [5.403, 5.352, 22.77], [2.579, 6.772, 19.35], [5.529, 1.686, 22.926], [5.242, 8.641, 20.623], [4.205, 8.625, 24.283], [1.895, 3.398, 23.156], [7.832, 10.286, 19.343], [2.718, 8.652, 22.869], [1.606, 10.348, 23.238], [1.388, 8.615, 19.268], [4.257, 1.439, 24.536], [0.14, 1.654, 20.742], [4.057, 6.991, 20.722], [9.627, 8.418, 24.44], [0.374, 6.828, 24.744], [6.508, 5.208, 19.06], [2.795, 5.19, 22.928], [9.321, 3.144, 20.587], [5.782, 2.129, 25.543], [5.234, 5.172, 20.693], [9.371, 10.577, 20.635], [8.652, 3.348, 25.244], [6.931, 6.717, 23.345], [10.448, 5.138, 20.648], [8.04, 1.258, 23.814], [6.504, 3.473, 20.984], [4.324, 5.326, 24.437], [7.918, 6.92, 19.245], [9.168, 8.644, 19.058], [5.432, 8.666, 22.673], [4.009, 3.424, 20.961], [3.481, 3.403, 24.606], [3.907, 1.718, 19.133], [4.855, 2.154, 16.125], [1.322, 1.645, 19.133], [5.553, 7.155, 24.719], [2.735, 1.534, 23.014], [1.688, 6.852, 23.174], [7.723, 3.532, 19.365], [6.663, 10.401, 21.136], [6.013, 4.681, 25.223], [4.144, 10.407, 20.864], [2.696, 10.542, 19.412], [6.646, 6.908, 21.121], [10.471, 8.634, 20.629], [6.842, 3.196, 24.304], [1.876, 4.284, 14.073], [2.59, 9.933, 17.379], [2.873, 7.453, 17.383], [10.492, 8.161, 13.496], [3.945, 5.661, 12.11], [2.982, 0.56, 12.723], [3.622, 1.621, 12.034], [4.669, 8.889, 15.559], [0.176, 8.95, 16.656], [4.786, 5.127, 14.539], [2.846, 3.287, 17.145], [9.813, 5.133, 16.647], [8.507, 2.859, 17.554], [8.833, 2.588, 14.637], [3.827, 5.119, 19.072], [5.41, 6.554, 16.54], [3.213, 8.753, 17.671], [10.273, 0.956, 11.437], [8.589, 1.648, 16.945], [8.578, 1.544, 15.561], [1.134, 7.495, 14.214], [9.906, 3.341, 14.697], [8.778, 4.304, 12.125], [3.866, 2.668, 16.674], [0.662, 6.67, 15.259], [6.202, 0.447, 14.609], [1.399, 10.41, 21.144]]}, "run_times": ["melt and quench of 2 cells with the learned potential PET-MAD, 64 runs (171 atoms): 2,115 to 7,243 s each on 4 vCPUs (AMD EPYC, Intel Xeon).", "r²SCAN relaxation, 126 runs (171 atoms): 145 to 894 s each on 16 vCPUs (AMD EPYC, Intel Xeon).", "HSE06 single point, 4 runs (171 atoms): 556 to 896 s each on 16 vCPUs (AMD EPYC, Intel Xeon)."]}